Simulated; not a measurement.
{"formula": "YCu2Si2", "space_group": "I4/mmm", "property": "electron–phonon coupling and superconductivity", "method": {"name": "Harmonic phonons and their coupling to the electrons by linear response in r²SCAN, without spin–orbit coupling, and then the isotropic Eliashberg equations, with an assumed μ* of 0.13, the conventional value (arXiv:cond-mat/9604124), which we take at the phonons' root mean square energy", "program": "dft", "known_error": "In our tests on 39 superconductors it gave 0.3 to 5.5 times the measured transition temperature, and typically 1.3 times, on 20 its λ was typically 1.5 times the value inferred from experiment, and a few metals that hardly superconduct, or don't, got transitions of up to 12 K."}, "notes": ["The mesh of phonons stands for a supercell 11 Å wide. The electrons' smearing of 0.4 eV, with which the phonons were calculated, can hide a weak charge-density wave. For the sums over the Fermi surface, the phonons and their coupling were interpolated onto a much denser mesh.", "A transition temperature of zero means that none was found down to 0.1 K."], "structure": {"cell": {"a": 3.963, "c": 9.922}, "sites": [["Y", "2a", 0, 0, 0], ["Cu", "4d", 0, 0.5, 0.25], ["Si", "4e", 0, 0, 0.3816]], "relaxed_in": "r²SCAN", "starting_structure": "a calculated one from the Materials Project"}, "values": {"electron_phonon_coupling_lambda": 0.22, "lambda_by_the_element_that_moves": {"Y": 0.05, "Cu": 0.09, "Si": 0.08}, "three_lowest_branches_share_of_lambda_percent": 27, "most_strongly_coupled_share_of_the_zone_that_gives_half_of_lambda_percent": 41, "superconducting_temperature_K": 0.0, "superconducting_temperature_at_other_mu_star_K": {"0.10": 0, "0.16": 0}, "superconducting_temperature_anisotropic_K": 0.0, "sommerfeld_coefficient_with_phonon_enhancement_mJ_per_K2_per_mol_of_formula_units": 3.4, "states_of_both_spins_at_fermi_level_per_eV_per_atom": 0.23, "plasma_energy_eV": 5.1, "root_mean_square_fermi_speed_1e6_m_per_s": 0.82, "coupling_weighted_logarithmic_mean_phonon_energy_meV": 22, "coupling_weighted_root_mean_square_phonon_energy_meV": 28, "lambda_times_mean_square_phonon_energy_meV2": 180, "phonon_energy_below_which_half_of_lambda_lies_meV": 19, "highest_phonon_energy_meV": 56}, "ground_state": {"method": "r²SCAN", "program": "dft", "energy_above_hull_meV_per_atom": 0, "magnetic_order": "none"}, "notes_on_the_results": {"notes": ["With an eighth of the points on the mesh for the Fermi surface, λ comes out 1% lower. The full mesh's density of states is within 3% of the converged one. The phonons' own mesh wasn't refined. At q = (0.5, 0, 0.5) in the reciprocal axes of the cell that is given, where a distortion would double the primitive cell, the phonons are merely interpolated, so an instability there could be missed."]}, "run_times": {"this_property": ["r²SCAN single point, 2 runs (5 atoms): 3 s (128 k-points) and 15 s (1,125 k-points) on 4 vCPUs (Intel Xeon).", "r²SCAN relaxation (5 atoms, 512 k-points, 5 steps): 15 s on 4 vCPUs (Intel Xeon Platinum 8259CL).", "r²SCAN DFPT electron–phonon coupling with its ground state, Boltzmann resistivity and Eliashberg equations (5 atoms, 432 k-points, 16-point q-mesh, 8,192-point fine k- and q-mesh): 74 min on 16 vCPUs (Intel Xeon).", "Together these used 20 vCPU-hours."]}}